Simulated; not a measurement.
{"kind": "a ferroelectric domain wall's energy and its barrier to moving", "material": "PbTiO₃", "phase": "the tetragonal perovskite (P4mm), whose non-polar parent is cubic", "condition": "held at its measured room-temperature lattice (doi:10.1107/S2052520616005114)", "wall": "180° wall on (100)", "method": "Plane-wave PAW DFT at 0 K, with no applied field and no zero-point energy, in our DFT code, whose builds are named with the runs below. The main method is r²SCAN+rVV10, on whose forces the structures were relaxed. The periodic cell has 45 sites and two walls, and is 35 Å long. Its first two vectors are the single domain's, and its third was free, under that domain's own stress, so that the energies are enthalpies. The two domains were joined at a plane and relaxed, from 2 starts. The learned potential PET-MAD then relaxed 15 shaken or shifted copies of one wall, and DFT tried 1 of the other forms that it found. The step is a climbing elastic band of 5 images, on which one wall moves by 3.90 Å to its next like place, everywhere at once. PET-MAD relaxed 6 starting paths, and DFT 1 of them, with steps that the potential proposed. All that was done again in r²SCAN and PBEsol, each on the same lattice. The values in LDA and HSE06 are single points on the main method's structures, which tend to agree better than separate relaxations would. In one test such points' barriers in the LDA and HSE06 changed by 15 mJ/m² with the cell's length, or about a fifth of a typical 180° wall's. VASP 6.6.1 repeated the main method's points, with its own PAW potentials at 600 eV. Our DFT code's energies are on a 6×6×1 k-mesh through Γ, where the relaxations had it shifted, at a cutoff of 540 eV (510 in HSE06). Its search for lower electronic states was on for each of those points, which were closed shells, without spin. A real wall moves far more easily, by small nuclei and with the help of heat.", "numerical_checks": "In a few early wurtzites and PbTiO₃, VASP's wall energies and barriers on the same structures lay within 3% of these. In 19 walls a search three times as wide changed no energy by over 0.1%, and lowered no barrier by over 3.4 mJ/m² (7%). In short cells of 17 wurtzites and PbTiO₃ the RPA's wall energies lay 3 to 14% over r²SCAN's, and its barriers within 9%. In AgI, CuI and CuBr its energies were 25 to 290% higher, and its barriers up to 41%. In nine fluorites its energies lay within 3%, but for the Pbca wall's, which were about 10 mJ/m² (35 to 71%) lower, and its barriers were up to 54% higher. In longer cells GaN's values moved by under 1%, and the energy and barrier of PbTiO₃'s 90° wall by 1.5 and 11%.", "series": ["Domain walls in PbTiO₃, held at its measured room-temperature lattice (doi:10.1107/S2052520616005114), changing the wall"], "lab_check": "No measured barrier or binding energy was found, nor any directly measured wall energy, so those are unchecked. The check on walls' widths was missed. In the main method PbTiO₃'s 90° wall has a width 2ξ of 3.5 Å, against 10 to 15 Å imaged at room temperature (65 to 77% less), and its energy of 70 mJ/m² is 40% above an estimate from those images (both as quoted in arXiv:cond-mat/0109257). Its 180° wall on SrTiO₃'s lattice goes from −90% to +90% in 1.4 cells, against 2 to 3 (arXiv:2209.01912). BaTiO₃'s 90° wall couldn't be compared, since its unstrained tetragonal phase is unstable at 0 K. PbTiO₃'s c/a is 1.086 in the main method and 1.167 in plain r²SCAN, against 1.064 at room temperature (2 and 10% more; doi:10.1107/S2052520616005114). Fe paired with an oxygen vacancy pins walls more than Nb does, as the hardening of PZT suggests (PMC5458888).", "wall_energy_mJ_per_m2": {"r²SCAN+rVV10": 187.8, "r²SCAN": 191.3, "PBEsol": 173.1, "LDA": 196.5, "HSE06": 212.2, "r²SCAN+rVV10 in VASP": 183.1}, "barrier_to_one_step_mJ_per_m2": {"r²SCAN+rVV10": 94.4, "r²SCAN": 98.1, "PBEsol": 94.4, "LDA": 106.6, "HSE06": 117.4, "r²SCAN+rVV10 in VASP": 94.7}, "agreement": "The methods agree on the sign of the wall's energy, and span 18% of the largest value. The methods agree on the sign of the barrier, and span 20% of the largest value.", "frame": "The wall lies in the xy plane, with the domain A above it and B below, and a step moves it upwards, so that B grows. From the non-polar parent, A's cations are shifted against its anions towards +x, and B's towards −x, and at a 90° wall both towards +z as well. A row is a line of atoms along x.", "in_r²SCAN+rVV10": {"single_domain": {"lattice_Å": {"a": 3.899, "c": 4.15}, "tensile_stress_GPa": {"a": 1.1, "c": 0.1}, "change_of_polarisation_as_the_wall_passes_by_Berry_phases_µC_per_cm2": 183.5}, "expansion_across_the_wall_pm": -1, "offset_of_A's_Ti_lattice_from_B's_along_x_and_y_pm": [35, -1], "width_2ξ_of_a_tanh_profile_Å": 3.6, "largest_polar_shift_along_y_in_the_wall_Å": 0.24, "rows_across_the_wall": {"columns": "element, height above the wall (Å), shift along x (Å) from the middle of its 12 or 6 oxygens", "rows": ["Pb -7.8 -0.488", "Ti -5.9 -0.323", "Pb -3.9 -0.479", "Ti -2.0 -0.256", "Pb 0.0 0.001", "Ti 1.9 0.257", "Pb 3.9 0.479", "Ti 5.8 0.323", "Pb 7.8 0.487"]}, "bonds_and_charges": {"about": "An ion's neighbours are the counter-ions within 1.27 times the mean of its three shortest bonds.", "in_a_domain": {"Ti": {"ions_by_number_of_neighbours": {"6": 1}, "shortest_mean_longest_bond_Å": [1.768, 2.01, 2.382], "least_and_most_Bader_charge": [2.3, 2.3]}, "O": {"least_and_most_Bader_charge": [-1.27, -1.19]}, "Pb": {"ions_by_number_of_neighbours": {"8": 1}, "shortest_mean_longest_bond_Å": [2.508, 2.653, 2.8], "least_and_most_Bader_charge": [1.43, 1.43]}}, "within_2.9_Å_of_the_wall": {"Ti": {"ions_by_number_of_neighbours": {"6": 2}, "shortest_mean_longest_bond_Å": [1.81, 2.004, 2.343], "least_and_most_Bader_charge": [2.31, 2.31]}, "O": {"least_and_most_Bader_charge": [-1.26, -1.22]}, "Pb": {"ions_by_number_of_neighbours": {"12": 1}, "shortest_mean_longest_bond_Å": [2.584, 2.819, 3.041], "least_and_most_Bader_charge": [1.44, 1.44]}}, "the_same_at_the_top_of_the_step": {"Pb": {"ions_by_number_of_neighbours": {"12": 2}, "shortest_mean_longest_bond_Å": [2.479, 2.827, 3.216], "least_and_most_Bader_charge": [1.43, 1.43]}, "O": {"least_and_most_Bader_charge": [-1.28, -1.23]}, "Ti": {"ions_by_number_of_neighbours": {"6": 1}, "shortest_mean_longest_bond_Å": [1.824, 1.994, 2.081], "least_and_most_Bader_charge": [2.33, 2.33]}}}, "step": {"wall's_area_in_the_cell_Å2": 16.2, "images'_energies_meV": [0, 3, 28, 95, 29, 2, 0], "share_of_the_step's_dipole_by_formal_charges": [0.0, 0.11, 0.26, 0.5, 0.72, 0.9, 1.0], "furthest_move": "Pb, by 0.38 Å"}}, "in_r²SCAN": {"lattice_Å": {"a": 3.899, "c": 4.15}, "tensile_stress_GPa": {"a": -0.5, "c": -1.8}, "change_of_polarisation_as_the_wall_passes_by_Berry_phases_µC_per_cm2": 185.2, "width_2ξ_Å": 3.6}, "in_PBEsol": {"lattice_Å": {"a": 3.899, "c": 4.15}, "tensile_stress_GPa": {"a": 1.5, "c": 0.1}, "change_of_polarisation_as_the_wall_passes_by_Berry_phases_µC_per_cm2": 183.8, "width_2ξ_Å": 3.5}, "band_edges": {"about": "On the k-mesh, with the potentials lined up in the middles of the domains.", "r²SCAN+rVV10": {"gap_of_a_single_domain_eV": 2.031, "gap_of_the_cell_with_walls_eV": 2.101, "shifts_of_its_valence_and_conduction_edges_eV": [-0.05, 0.02]}, "HSE06": {"gap_of_a_single_domain_eV": 2.909, "gap_of_the_cell_with_walls_eV": 2.967, "shifts_of_its_valence_and_conduction_edges_eV": [-0.05, 0.01]}}, "structure_in_r²SCAN+rVV10": {"about": "The atoms within 5.5 Å of the plane where the domains were joined, in Å.", "cell": [[4.15, 0.0, 0.0], [0.0, 3.899, 0.0], [0.0, 0.0, 35.082]], "atoms": ["Pb -0.371 0.045 -3.895", "O 2.200 1.944 -3.896", "Ti 1.891 2.020 -1.938", "O 0.082 1.939 -1.914", "O 2.162 -0.004 -1.958", "Pb -0.029 0.209 0.003", "O 2.044 1.886 0.003", "Ti 2.199 2.020 1.943", "O -0.143 1.939 1.919", "O 1.927 -0.004 1.963", "Pb 0.311 0.044 3.900", "O 1.890 1.944 3.902"]}, "run_times": ["r²SCAN+rVV10 relaxation of the unit cell in our DFT code, with starts or steps proposed by the learned potential PET-MAD, and its Berry phases, 2 runs (5 atoms): 31 to 66 s each on 8 vCPUs (AMD EPYC).", "r²SCAN+rVV10 relaxations and elastic bands of a clean wall in our DFT code, with starts or steps proposed by the learned potential PET-MAD (45 atoms): 1,130 s on 8 vCPUs (AMD EPYC).", "r²SCAN+rVV10 single points in our DFT code, with a search for lower electronic states (45 atoms): 224 s on 8 vCPUs (AMD EPYC).", "LDA single points in our DFT code, with a search for lower electronic states (45 atoms): 63 s on 8 vCPUs (AMD EPYC).", "HSE06 single points in our DFT code, with a search for lower electronic states (45 atoms): 46 s on one H100.", "r²SCAN relaxation of the unit cell in our DFT code, with starts or steps proposed by the learned potential PET-MAD, and its Berry phases, 2 runs (5 atoms): 32 to 49 s each on 8 vCPUs (AMD EPYC).", "r²SCAN relaxations and elastic bands of a clean wall in our DFT code, with starts or steps proposed by the learned potential PET-MAD (45 atoms): 999 s on 8 vCPUs (AMD EPYC).", "r²SCAN single points in our DFT code, with a search for lower electronic states (45 atoms): 200 s on 8 vCPUs (AMD EPYC).", "PBEsol relaxation of the unit cell in our DFT code, with starts or steps proposed by the learned potential PET-MAD, and its Berry phases, 2 runs (5 atoms): 38 to 44 s each on 8 vCPUs (AMD EPYC).", "PBEsol relaxations and elastic bands of a clean wall in our DFT code, with starts or steps proposed by the learned potential PET-MAD (45 atoms): 1,175 s on 8 vCPUs (AMD EPYC).", "PBEsol single points in our DFT code, with a search for lower electronic states (45 atoms): 68 s on 8 vCPUs (AMD EPYC)."]}